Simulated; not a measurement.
{"formula": "Hf2ZnAl3", "space_group": "P6_3/mmc", "property": "orbital make-up of the electronic states", "method": {"name": "r²SCAN, with Löwdin's projections of the states", "program": "our DFT code", "known_error": "In our tests on 61 crystals, our DFT code and VASP agreed within 0.05 eV on a centre and 1 point on a share nine times in ten, but another choice of orbitals often changes a share by 10 to 60% of itself, and typically moves a centre by 0.1 eV, or by 0.3 for an early metal's d and 0.7 for a metal's p."}, "notes": ["Our DFT code projects the states on free atoms' orbitals, made orthogonal by Löwdin's method, and our own script averages over energy, so counts and shares are approximate.", "A shell's centre is the mean energy of the middle 80% of its filled states, over all its element's atoms, and its marks are the means around their 10% and 90% points. Its count includes its share of the bonds, so a formally empty shell has one too.", "In our tests against measurement (in arXiv:1505.05245 and arXiv:2007.11150), r²SCAN put the d states of Zn and Cd 1.6 to 3.2 eV too high.", "Energies are from the Fermi level, and states are counted down to −17 eV. A shell may have gaps between its marks, so its centre is a mean and needn't be a level. Weight in a distant band can pull a mark far out, and the centre too.", "Densities of states are of both spins, and are converged to about 5%, except beside narrow peaks and in dips. Those at the Fermi level are averaged over about 0.1 eV, so beside a steep edge they take in its tail.", "The rest of the states lies in shells that aren't named, such as most elements' outer s, or in no orbital, as between the atoms. Most metals' empty p shells aren't projected on, so their neighbours' counts and shares take in part of that weight.", "These states are calculated without spin–orbit coupling, which would split Hf 5d."], "values": {"filled_shells": {"Hf 5d": {"electrons_per_atom": 3.3, "centre_eV": -1.79, "lower_mark_eV": -5.4, "upper_mark_eV": -0.3}, "Zn 3d": {"electrons_per_atom": 9.9, "centre_eV": -7.74, "lower_mark_eV": -8.0, "upper_mark_eV": -7.5}, "Al 3p": {"electrons_per_atom": 2.5, "centre_eV": -3.71, "lower_mark_eV": -7.8, "upper_mark_eV": -1.0}}, "states_at_the_fermi_level_per_eV_per_atom": 0.45, "mean_states_per_eV_per_atom_in_ranges_from_the_fermi_level": {"−1.5 to 0 eV": 0.59, "−0.3 to 0 eV": 0.49, "0 to 0.3 eV": 0.46, "0 to 1.5 eV": 0.36}, "shares_at_the_fermi_level_percent": {"Hf 5d": 79, "Al 3p": 11, "Zn 3d": 1, "the rest": 9}, "states_at_the_fermi_level_per_eV_per_atom_of_its_element": {"Hf 5d": 1.07, "Zn 3d": 0.016, "Al 3p": 0.1}}, "structure": {"cell": {"a": 5.248, "c": 8.457}, "sites": [["Hf", "4f", "1/3", "2/3", 0.0683], ["Zn", "2a", 0, 0, 0], ["Al", "6h", 0.8295, 0.659, 0.25]], "relaxed_in": "r²SCAN", "starting_structure": "a calculated one from the Alexandria database"}, "ground_state": {"method": "r²SCAN", "program": "our DFT code", "energy_above_hull_meV_per_atom": 20, "magnetic_order": "none"}, "repeats": [{"of": "the analysis of the shells", "report": ["Our own script projected VASP's r²SCAN states of our DFT code's structure on free atoms' orbitals, made orthogonal by Löwdin's method, so counts and shares are approximate.", "Filled states per atom, of the shells that this analysis covers, with their centre, and in brackets their mean energies around the 10% and the 90% mark: Hf 5d, 3.3 electrons at −1.79 eV (−5.42 to −0.29); Zn 3d, 9.9 electrons at −7.75 eV (−8.00 to −7.47); Al 3p, 2.5 electrons at −3.70 eV (−7.81 to −1.01).", "Energies are from the Fermi level, and states are counted down to −17 eV. A shell may have gaps between its marks, and a little weight in a distant band can pull either one far out."]}, {"of": "the analysis of the Fermi level", "report": ["Our own script projected VASP's r²SCAN states of our DFT code's structure on free atoms' orbitals, made orthogonal by Löwdin's method, so counts and shares are approximate.", "States at the Fermi level, per eV and per atom of each element: Hf 5d 1.093, Zn 3d 0.015 and Al 3p 0.105. So the states there are 79% Hf 5d, 1% Zn 3d, 11% Al 3p and 9% in other orbitals.", "All the states, of both spins, per eV and atom: 0.461 at the Fermi level. Below it they average 0.485 over 0.3 eV and 0.591 over 1.5 eV, and above it 0.462 and 0.361.", "Within 1.5 eV of the Fermi level, and averaged over about 0.1 eV, that density is highest (0.83) at −0.50 eV, and stays above half of that from −2.78 to −0.12 eV, which reaches beyond those 1.5 eV. It is lowest (0.11) at +0.50 eV."]}], "notes_on_the_results": {"notes": ["Within 1.5 eV of the Fermi level the density of states, per eV and atom and averaged over about 0.1 eV, is highest (0.83) at −0.50 eV. It stays above half of that from −2.78 to +0.23 eV, which reaches beyond those 1.5 eV. Within 1.5 eV of the Fermi level it is lowest (0.11) at +0.50 eV.", "The remaining notes are on the crystal's structure and ground state.", "The crystal lies 20 meV per atom above another structure of this formula, one from the Materials Project in space group R-3m."]}, "run_times": {"this_property": ["Our DFT code, r²SCAN single point with density of states (12 atoms, 320 k-points, 1,800-point k-mesh for the density of states): 15 s on 16 vCPUs (AMD EPYC)."]}}